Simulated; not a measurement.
{"formula": "KEuMnH6", "space_group": "F-43m", "property": "electric field gradients and quadrupole couplings", "method": {"name": "r²SCAN", "program": "dft", "known_error": "In our tests on 74 crystals, none a known magnet or with a U, 83 quadrupole couplings lay typically 10% from the measured ones, but small ones can be far off, and in four salts with nearly degenerate d orbitals Fe's Mössbauer splittings were mostly 1.6 to 3 times too large."}, "notes": ["The gradients are for atoms at rest. Vzz is the tensor's principal value of largest size. A coupling is the size of eQVzz/h, for the isotope's tabulated quadrupole moment Q (Stone, IAEA, INDC(NDS)-0833, 2021).", "Spin–orbit coupling is left out, which can move the gradients at and beside Eu. In our tests it moved some heavy elements' by next to nothing, and Bi's in Bi₂Se₃ by over half.", "We haven't compared a gradient at Eu with measurement, so the known error doesn't cover it.", "Our tests had no ²H.", "The remaining notes are on the crystal's structure and ground state.", "r²SCAN can make the volume of a compound of divalent Eu 5% too small.", "r²SCAN puts europium's filled 4f states too high, so the real gap may be much wider than r²SCAN's.", "r²SCAN can choose the wrong magnetic order, or give one to a crystal that really has none."], "caution": "The crystal's structure or ground state is in some doubt; see the notes after the results.", "values": {"sites": {"K": {"Vzz_1e21_V_per_m2": -0.61, "asymmetry": 0.35, "isotope": "39K", "quadrupole_coupling_size_MHz": 0.886, "highest_NQR_line_MHz": 0.452}, "Eu": {"Vzz_1e21_V_per_m2": -3.34, "asymmetry": 0.01, "isotope": "151Eu", "quadrupole_coupling_size_MHz": 72.9, "highest_NQR_line_MHz": 21.9}, "Mn": {"Vzz_1e21_V_per_m2": 10.8, "asymmetry": 0.07, "isotope": "55Mn", "quadrupole_coupling_size_MHz": 85.9, "highest_NQR_line_MHz": 25.7}, "H": {"Vzz_1e21_V_per_m2": 0.74, "asymmetry": 0.19, "Vzz_axis": "along ⟨100⟩ (towards a neighbouring Mn)", "isotope": "2H", "quadrupole_coupling_size_MHz": 0.051, "highest_NQR_line_MHz": 0.041}}}, "structure": {"cell": {"a": 7.561}, "sites": [["K", "4a", 0, 0, 0], ["Eu", "4b", 0.5, 0.5, 0.5], ["Mn", "4c", 0.25, 0.25, 0.25], ["H", "24g", 0.0314, 0.25, 0.25]], "relaxed_in": "r²SCAN", "starting_structure": "a calculated one, made by putting other elements into a structure from the Materials Project or the Crystallography Open Database and relaxing it with the learned potential PET-OMat"}, "ground_state": {"method": "r²SCAN", "program": "dft", "energy_above_hull_meV_per_atom": 31, "magnetic_order": "ferrimagnetic"}, "notes_on_the_results": {"notes": ["The gradients are those of the magnetic state, whose order, uneven filling of the orbitals or slight distortion can give a site a gradient or an asymmetry that the structure's symmetry forbids. Where it makes a site's atoms differ, the largest is given. Vzz runs from +0.72 to +0.74 at H. An NQR line leaves out the hyperfine field of that order, which would split it.", "The remaining notes are on the crystal's structure and ground state.", "A distortion to a lower symmetry strains the crystal by up to 1.0% and shifts atoms by up to 0.03 Å, which is averaged out in the structure that is given."]}, "run_times": {"this_property": ["r²SCAN single point with electric field gradients (18 atoms, 200 k-points, spin-polarised): 59 s on 16 vCPUs (Intel Xeon)."]}}